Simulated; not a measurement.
{"material": "YPt₂ on O-terminated diamond(110)", "family": "contacts to diamond", "design": {"semiconductor": "diamond", "face": "(110)", "contact": "YPt2", "termination": "O"}, "name": "YPt₂ on O-terminated diamond(110)", "semiconductor": "diamond", "semiconductor_face": "(110)", "contact": "YPt2", "contact_structure": "relaxed from COD 2310882", "contact_space_group": "Fd-3m", "spin": "none, so any magnetic order is left out", "terminating_element": "O", "segregated_element": null, "method": "Periodic cells of alternating semiconductor and contact, each with two interfaces and its own orientation of the contact, which takes the strain. The learned potential PET-MAD chose each cell's endings and arrangement. Our DFT code then relaxed all but the semiconductor's middle in r²SCAN (PAW, 480 eV). A barrier joins r²SCAN's Fermi level to the bulk's HSE06 band edges through the electrostatic potential in that middle, with spin–orbit coupling in the valence edge. It and the interface energy are means of the cell's two interfaces. The interface energy is against the bulk semiconductor and the strained contact, whose strain energy is the learned potential's, at the chemical potentials given, which are in the middle of any range that is left free, and against the pure element for any added atoms. That with no reservoir has each cell at the potentials that favour it least, of those that the two crystals allow. A relaxation has settled once its forces are under 0.12 eV/Å and the next step promises under 0.03 eV, or once they are under 0.35 eV/Å and two steps have gained under 0.03 eV.", "check_against_measurements": {"summary": "This method failed its comparison with measurements on such contacts. Against published hole barriers of 38 contacts on bare or terminated diamond, it was 0.62 eV off (root mean square), and 0.31 eV too high on average. The difference between two contacts or terminations was 0.66 eV off, which ties with the 0.67 eV of predicting none. Compounds and interface energies are unchecked. That comparison came before terminated faces were made to keep their order, and a rerun of most of those cases was no better. The calculated gap is 5.30 eV, against a measured 5.47 (as quoted by Baumann and Nemanich, Journal of Applied Physics 83, 2072, 1998). So these values are this method's, and aren't known to be a real contact's.", "properties": {}}, "notes": ["the interface energy includes the added atoms' binding, against their own gas or crystal, so it can be negative", "every interface is clean and at 0 K; the search lets the outer 3 to 4 Å of each crystal mix, which for a reactive metal can take up most or all of the contact, as that may be only 11 Å thick", "the search is short and can miss the lowest arrangement, and the barriers have no image lowering or band bending", "the k-mesh is shifted to leave out the zone's centre, so states at a band's very edge aren't sampled; a negative barrier means that the Fermi level lies in the band, and its size is rough", "VASP supplied the band edges' small steps from the k-mesh to the true extrema, and the spin–orbit shift", "each face has one terminating atom for each of its outer atoms, and the search favoured arrangements that keep that layer on it under the contact"], "caution": "Some of these results are doubtful; see the notes after them.", "electron_barrier_eV": 3.82, "hole_barrier_eV": 1.47, "hse06_band_gap_eV": 5.3, "interface_energy_J_per_m2": 0.04, "interface_energy_with_no_reservoir_J_per_m2": 0.57, "values_are": "means over the cells", "cells_without_a_result": 0, "barrier_standard_error_eV": 0.37, "barrier_standard_error_is": "from the 0.52 eV by which such a contact's cells usually scatter", "chemical_potentials_against_the_elements_eV": {"C": 0.0, "Y": -1.78, "Pt": -0.89}, "cells": [{"contact_face": "(100)", "contact_strains_percent": [-1.2, -6.9], "area_angstrom2": 53.8, "formula": "C156O24Pt24Y14", "electron_barrier_eV": 3.75, "hole_barrier_eV": 1.54, "interface_energy_J_per_m2": -0.1, "rough_electron_barriers_at_the_semiconductors_upper_and_lower_faces_from_the_field_in_its_middle_eV": [3.99, 3.51], "k_mesh": [4, 4, 1], "largest_force_eV_per_angstrom": 0.431, "relaxation_settled": false, "thickest_mixed_layer_angstrom": 0.0, "contact_atoms": 38, "contact_atoms_over_3.6_angstrom_from_the_semiconductors": 33, "structure_from_the_learned_potential": {"lattice_angstrom": [[0.0, 7.121, 0.0], [-7.553, 0.0, 0.0], [-0.521, -0.154, 33.75]], "species": ["Pt", "Pt", "Pt", "Pt", "Y", "Y", "Pt", "Pt", "Pt", "Pt", "Y", "Y", "O", "O", "O", "O", "O", "O", "O", "O", "O", "O", "O", "O", "C", "C", "C", "C", "C", "C", "C", "C", "C", "C", "C", "C", "C", "C", "C", "C", "C", "C", "C", "C", "C", "C", "C", "C", "C", "C", "C", "C", "C", "C", "C", "C", "C", "C", "C", "C", "C", "C", "C", "C", "C", "C", "C", "C", "C", "C", "C", "C", "C", "C", "C", "C", "C", "C", "C", "C", "C", "C", "C", "C", "C", "C", "C", "C", "C", "C", "C", "C", "C", "C", "C", "C", "C", "C", "C", "C", "C", "C", "C", "C", "C", "C", "C", "C", "C", "C", "C", "C", "C", "C", "C", "C", "C", "C", "C", "C", "C", "C", "C", "C", "C", "C", "C", "C", "C", "C", "C", "C", "C", "C", "C", "C", "C", "C", "C", "C", "C", "C", "C", "C", "C", "C", "C", "C", "C", "C", "C", "C", "C", "C", "C", "C", "C", "C", "C", "C", "C", "C", "C", "C", "C", "C", "C", "C", "C", "C", "C", "C", "C", "C", "C", "C", "C", "C", "C", "C", "O", "O", "O", "O", "O", "O", "O", "O", "O", "O", "O", "O", "Y", "Y", "Y", "Pt", "Pt", "Pt", "Pt", "Y", "Pt", "Pt", "Pt", "Pt", "Y", "Y", "Pt", "Pt", "Pt", "Pt", "Y", "Y", "Pt", "Pt", "Pt", "Pt", "Y", "Y"], "cartesian_positions_angstrom": [[-0.918, 1.184, -14.782], [-4.65, 4.685, -14.568], [-2.959, 6.701, -14.585], [-6.765, 3.146, -14.48], [-5.638, 0.422, -13.692], [-1.888, 4.003, -13.448], [-0.986, 6.546, -12.737], [-4.87, 2.877, -12.569], [-2.738, 1.484, -12.729], [-6.447, 5.096, -12.616], [-3.774, 6.21, -10.939], [-0.004, 1.792, -10.951], [-3.789, 0.864, -9.684], [-7.55, 0.016, -9.692], [-7.56, 3.427, -9.658], [-3.774, 4.577, -9.651], [-1.316, 5.264, -9.306], [-2.455, 2.741, -9.302], [-6.235, 5.257, -9.298], [-5.104, 2.739, -9.291], [-2.284, 6.331, -9.279], [-6.068, 1.67, -9.275], [-1.482, 1.674, -9.276], [-5.265, 6.322, -9.27], [-7.558, 3.698, -8.315], [-3.785, 0.699, -8.314], [-3.772, 4.314, -8.306], [-0.0, 0.182, -8.327], [-6.257, 4.485, -8.114], [-2.474, 3.525, -8.123], [-1.297, 4.491, -8.12], [-5.075, 3.527, -8.117], [-2.464, 7.079, -8.086], [-1.312, 0.932, -8.08], [-5.098, 7.07, -8.076], [-6.241, 0.932, -8.076], [-3.77, 1.773, -6.975], [-7.553, 6.245, -6.969], [-3.769, 5.33, -6.97], [-7.547, 2.682, -6.964], [-2.523, 2.664, -6.898], [-6.302, 5.354, -6.896], [-1.249, 5.352, -6.896], [-5.029, 2.658, -6.895], [-1.261, 1.817, -6.894], [-5.037, 6.194, -6.886], [-6.289, 1.808, -6.887], [-2.509, 6.203, -6.892], [-3.773, 0.886, -5.682], [0.003, 0.016, -5.676], [-3.78, 4.446, -5.687], [-0.001, 3.571, -5.681], [-2.527, 3.568, -5.654], [-6.3, 4.449, -5.653], [-5.026, 7.119, -5.654], [-1.254, 0.899, -5.655], [-1.253, 4.451, -5.648], [-5.028, 3.561, -5.648], [-6.292, 0.894, -5.651], [-2.519, -0.0, -5.654], [0.001, 6.222, -4.411], [-3.773, 1.788, -4.41], [-3.779, 5.339, -4.415], [-0.002, 2.668, -4.412], [-6.292, 5.337, -4.399], [-2.516, 2.674, -4.405], [-6.3, 1.778, -4.4], [-5.033, 6.232, -4.401], [-2.525, 6.233, -4.4], [-5.037, 2.666, -4.4], [-1.263, 5.344, -4.399], [-1.258, 1.78, -4.398], [0.0, 0.0, -3.147], [-1.259, 4.451, -3.147], [0.0, 3.561, -3.147], [-1.259, 0.89, -3.147], [-5.036, 0.0, -3.147], [-6.294, 4.451, -3.147], [-5.036, 3.561, -3.147], [-6.294, 0.89, -3.147], [-2.518, 0.0, -3.147], [-3.777, 4.451, -3.147], [-2.518, 3.561, -3.147], [-3.777, 0.89, -3.147], [-6.294, 1.78, -1.888], [0.0, 6.231, -1.888], [-6.294, 5.341, -1.888], [0.0, 2.67, -1.888], [-3.777, 1.78, -1.888], [-5.036, 6.231, -1.888], [-3.777, 5.341, -1.888], [-5.036, 2.67, -1.888], [-1.259, 1.78, -1.888], [-2.518, 6.231, -1.888], [-1.259, 5.341, -1.888], [-2.518, 2.67, -1.888], [-5.036, 3.561, -0.629], [-6.294, 0.89, -0.629], [-5.036, 0.0, -0.629], [-6.294, 4.451, -0.629], [-2.518, 3.561, -0.629], [-3.777, 0.89, -0.629], [-2.518, 0.0, -0.629], [-3.777, 4.451, -0.629], [0.0, 3.561, -0.629], [-1.259, 0.89, -0.629], [0.0, 0.0, -0.629], [-1.259, 4.451, -0.629], [-3.777, 5.341, 0.629], [-5.036, 2.67, 0.629], [-3.777, 1.78, 0.629], [-5.036, 6.231, 0.629], [-1.259, 5.341, 0.629], [-2.518, 2.67, 0.629], [-1.259, 1.78, 0.629], [-2.518, 6.231, 0.629], [-6.294, 5.341, 0.629], [-7.553, 2.67, 0.629], [-6.294, 1.78, 0.629], [-7.553, 6.231, 0.629], [-2.518, 0.0, 1.888], [-3.777, 4.451, 1.888], [-2.518, 3.561, 1.888], [-3.777, 0.89, 1.888], [0.0, 0.0, 1.888], [-1.259, 4.451, 1.888], [0.0, 3.561, 1.888], [-1.259, 0.89, 1.888], [-5.036, 0.0, 1.888], [-6.294, 4.451, 1.888], [-5.036, 3.561, 1.888], [-6.294, 0.89, 1.888], [-1.259, 1.78, 3.147], [-2.518, 6.231, 3.147], [-1.259, 5.341, 3.147], [-2.518, 2.67, 3.147], [-6.294, 1.78, 3.147], [-7.553, 6.231, 3.147], [-6.294, 5.341, 3.147], [-7.553, 2.67, 3.147], [-3.777, 1.78, 3.147], [-5.036, 6.231, 3.147], [-3.777, 5.341, 3.147], [-5.036, 2.67, 3.147], [-6.294, 4.458, 4.391], [-1.258, 0.877, 4.381], [-5.034, 3.555, 4.396], [-2.529, 3.562, 4.401], [-6.294, 0.879, 4.395], [-7.549, 3.573, 4.394], [-5.029, -0.003, 4.404], [-2.518, 7.105, 4.397], [-0.004, -0.006, 4.406], [-1.26, 4.444, 4.419], [-3.783, 4.45, 4.424], [-3.774, 0.878, 4.429], [-2.514, 2.641, 5.616], [-5.016, 2.653, 5.625], [-1.265, 1.786, 5.611], [-6.299, 1.79, 5.635], [-6.292, 5.365, 5.643], [-7.531, 2.666, 5.636], [-2.52, 6.226, 5.658], [-5.054, 6.233, 5.663], [-3.795, 1.771, 5.71], [-0.035, 6.221, 5.692], [-1.258, 5.328, 5.722], [-3.75, 5.36, 5.731], [-6.196, 4.449, 6.81], [-1.36, 0.919, 6.81], [-2.431, 3.488, 6.841], [-4.97, 3.552, 6.834], [-5.183, 0.004, 6.891], [-7.426, 3.544, 6.874], [-6.412, 0.932, 6.874], [-2.56, 7.12, 6.877], [-0.099, 0.062, 6.936], [-3.689, 4.366, 6.994], [-1.176, 4.309, 7.027], [-3.88, 0.774, 7.062], [-2.499, 2.631, 7.953], [-4.993, 2.824, 7.912], [-2.369, 6.403, 7.957], [-1.457, 1.655, 8.019], [-6.1, 5.125, 8.059], [-5.27, 6.313, 8.089], [-6.669, 1.566, 8.139], [-7.204, 2.912, 8.139], [-0.121, 6.765, 8.208], [-1.129, 4.539, 8.369], [-3.697, 4.62, 8.391], [-3.933, 0.958, 8.49], [-3.977, 2.833, 9.688], [-3.475, 6.348, 9.684], [-0.121, 5.532, 9.805], [-1.404, 1.158, 11.07], [-5.117, 4.889, 11.484], [0.469, 2.917, 11.231], [-2.301, 4.352, 11.729], [-6.263, 0.372, 12.279], [-3.595, 1.124, 12.669], [0.336, 4.858, 13.147], [-5.416, 2.91, 13.369], [-1.505, 6.698, 13.214], [-1.112, 2.45, 13.614], [-4.008, 5.489, 13.916], [-1.502, 4.832, 15.236], [-5.012, 0.929, 15.147], [-3.43, 2.962, 15.268], [0.436, 6.571, 15.185], [-6.248, 3.735, 15.963], [-2.291, 0.302, 16.061], [-3.171, 4.634, 17.364], [0.68, 1.144, 17.255], [-1.303, 2.845, 16.997], [-5.211, 6.239, 17.086], [-0.469, 5.524, 18.152], [-4.224, 2.029, 18.125]]}, "structure_relaxed_in_r2scan": {"lattice_angstrom": [[0.0, 7.121, 0.0], [-7.553, 0.0, 0.0], [-0.041, 0.343, 34.241]], "species": ["Pt", "Pt", "Pt", "Pt", "Y", "Y", "Pt", "Pt", "Pt", "Pt", "Y", "Y", "O", "O", "O", "O", "O", "O", "O", "O", "O", "O", "O", "O", "C", "C", "C", "C", "C", "C", "C", "C", "C", "C", "C", "C", "C", "C", "C", "C", "C", "C", "C", "C", "C", "C", "C", "C", "C", "C", "C", "C", "C", "C", "C", "C", "C", "C", "C", "C", "C", "C", "C", "C", "C", "C", "C", "C", "C", "C", "C", "C", "C", "C", "C", "C", "C", "C", "C", "C", "C", "C", "C", "C", "C", "C", "C", "C", "C", "C", "C", "C", "C", "C", "C", "C", "C", "C", "C", "C", "C", "C", "C", "C", "C", "C", "C", "C", "C", "C", "C", "C", "C", "C", "C", "C", "C", "C", "C", "C", "C", "C", "C", "C", "C", "C", "C", "C", "C", "C", "C", "C", "C", "C", "C", "C", "C", "C", "C", "C", "C", "C", "C", "C", "C", "C", "C", "C", "C", "C", "C", "C", "C", "C", "C", "C", "C", "C", "C", "C", "C", "C", "C", "C", "C", "C", "C", "C", "C", "C", "C", "C", "C", "C", "C", "C", "C", "C", "C", "C", "O", "O", "O", "O", "O", "O", "O", "O", "O", "O", "O", "O", "Y", "Y", "Y", "Pt", "Pt", "Pt", "Pt", "Y", "Pt", "Pt", "Pt", "Pt", "Y", "Y", "Pt", "Pt", "Pt", "Pt", "Y", "Y", "Pt", "Pt", "Pt", "Pt", "Y", "Y"], "cartesian_positions_angstrom": [[-1.13, 0.725, -14.923], [-4.869, 4.357, -14.64], [-3.212, 6.357, -14.43], [-6.742, 2.55, -15.016], [-5.999, -0.078, -13.85], [-2.065, 3.742, -13.67], [-1.052, 6.374, -12.724], [-5.159, 2.324, -12.858], [-2.8, 1.31, -12.838], [-7.001, 4.347, -13.0], [-3.721, 6.282, -10.913], [-0.033, 1.766, -10.974], [-3.774, 0.877, -9.684], [-7.558, 0.016, -9.708], [-7.555, 3.432, -9.673], [-3.767, 4.584, -9.676], [-1.306, 5.268, -9.295], [-2.46, 2.742, -9.293], [-6.235, 5.267, -9.307], [-5.092, 2.746, -9.299], [-2.285, 6.316, -9.248], [-6.073, 1.7, -9.272], [-1.486, 1.693, -9.259], [-5.256, 6.318, -9.266], [-7.55, 3.702, -8.332], [-3.774, 0.694, -8.323], [-3.772, 4.313, -8.331], [-0.002, 0.199, -8.351], [-6.253, 4.487, -8.134], [-2.477, 3.528, -8.127], [-1.293, 4.483, -8.125], [-5.07, 3.53, -8.13], [-2.458, 7.074, -8.07], [-1.317, 0.937, -8.081], [-5.095, 7.079, -8.084], [-6.241, 0.939, -8.092], [-3.777, 1.767, -6.976], [-7.551, 6.238, -6.982], [-3.778, 5.325, -6.966], [-7.552, 2.684, -6.97], [-2.522, 2.658, -6.902], [-6.297, 5.35, -6.905], [-1.251, 5.35, -6.9], [-5.031, 2.659, -6.904], [-1.258, 1.807, -6.886], [-5.038, 6.204, -6.888], [-6.292, 1.806, -6.89], [-2.515, 6.198, -6.88], [-3.775, 0.878, -5.687], [0.002, 0.006, -5.692], [-3.775, 4.44, -5.682], [0.0, 3.566, -5.684], [-2.522, 3.556, -5.658], [-6.301, 4.451, -5.66], [-5.032, 7.116, -5.652], [-1.253, 0.894, -5.652], [-1.254, 4.449, -5.657], [-5.031, 3.56, -5.661], [-6.296, 0.892, -5.654], [-2.517, -0.005, -5.652], [0.0, 6.232, -4.415], [-3.778, 1.78, -4.416], [-3.775, 5.342, -4.414], [0.003, 2.668, -4.411], [-6.296, 5.34, -4.405], [-2.518, 2.668, -4.402], [-6.293, 1.778, -4.402], [-5.034, 6.23, -4.4], [-2.517, 6.231, -4.4], [-5.034, 2.672, -4.405], [-1.256, 5.34, -4.404], [-1.255, 1.779, -4.4], [0.0, 0.0, -3.147], [-1.259, 4.451, -3.147], [0.0, 3.561, -3.147], [-1.259, 0.89, -3.147], [-5.036, 0.0, -3.147], [-6.294, 4.451, -3.147], [-5.036, 3.561, -3.147], [-6.294, 0.89, -3.147], [-2.518, 0.0, -3.147], [-3.777, 4.451, -3.147], [-2.518, 3.561, -3.147], [-3.777, 0.89, -3.147], [-6.294, 1.78, -1.888], [0.0, 6.231, -1.888], [-6.294, 5.341, -1.888], [0.0, 2.67, -1.888], [-3.777, 1.78, -1.888], [-5.036, 6.231, -1.888], [-3.777, 5.341, -1.888], [-5.036, 2.67, -1.888], [-1.259, 1.78, -1.888], [-2.518, 6.231, -1.888], [-1.259, 5.341, -1.888], [-2.518, 2.67, -1.888], [-5.036, 3.561, -0.629], [-6.294, 0.89, -0.629], [-5.036, 0.0, -0.629], [-6.294, 4.451, -0.629], [-2.518, 3.561, -0.629], [-3.777, 0.89, -0.629], [-2.518, 0.0, -0.629], [-3.777, 4.451, -0.629], [0.0, 3.561, -0.629], [-1.259, 0.89, -0.629], [0.0, 0.0, -0.629], [-1.259, 4.451, -0.629], [-3.777, 5.341, 0.629], [-5.036, 2.67, 0.629], [-3.777, 1.78, 0.629], [-5.036, 6.231, 0.629], [-1.259, 5.341, 0.629], [-2.518, 2.67, 0.629], [-1.259, 1.78, 0.629], [-2.518, 6.231, 0.629], [-6.294, 5.341, 0.629], [-7.553, 2.67, 0.629], [-6.294, 1.78, 0.629], [-7.553, 6.231, 0.629], [-2.518, 0.0, 1.888], [-3.777, 4.451, 1.888], [-2.518, 3.561, 1.888], [-3.777, 0.89, 1.888], [0.0, 0.0, 1.888], [-1.259, 4.451, 1.888], [0.0, 3.561, 1.888], [-1.259, 0.89, 1.888], [-5.036, 0.0, 1.888], [-6.294, 4.451, 1.888], [-5.036, 3.561, 1.888], [-6.294, 0.89, 1.888], [-1.259, 1.78, 3.147], [-2.518, 6.231, 3.147], [-1.259, 5.341, 3.147], [-2.518, 2.67, 3.147], [-6.294, 1.78, 3.147], [-7.553, 6.231, 3.147], [-6.294, 5.341, 3.147], [-7.553, 2.67, 3.147], [-3.777, 1.78, 3.147], [-5.036, 6.231, 3.147], [-3.777, 5.341, 3.147], [-5.036, 2.67, 3.147], [-6.294, 4.46, 4.393], [-1.261, 0.882, 4.391], [-5.031, 3.564, 4.385], [-2.523, 3.565, 4.398], [-6.292, 0.882, 4.408], [-7.549, 3.573, 4.4], [-5.03, -0.0, 4.403], [-2.521, 7.108, 4.396], [-0.006, -0.001, 4.414], [-1.257, 4.452, 4.436], [-3.778, 4.454, 4.426], [-3.776, 0.88, 4.428], [-2.512, 2.654, 5.618], [-5.019, 2.667, 5.614], [-1.258, 1.802, 5.613], [-6.296, 1.796, 5.645], [-6.292, 5.365, 5.641], [-7.523, 2.672, 5.642], [-2.523, 6.228, 5.652], [-5.056, 6.241, 5.659], [-3.798, 1.783, 5.705], [-0.023, 6.23, 5.705], [-1.249, 5.343, 5.734], [-3.756, 5.361, 5.726], [-6.19, 4.445, 6.801], [-1.362, 0.93, 6.817], [-2.427, 3.491, 6.847], [-4.956, 3.558, 6.821], [-5.172, 0.015, 6.888], [-7.424, 3.547, 6.886], [-6.41, 0.942, 6.896], [-2.556, 7.125, 6.859], [-0.097, 0.069, 6.956], [-3.68, 4.366, 6.991], [-1.176, 4.328, 7.041], [-3.871, 0.784, 7.041], [-2.49, 2.627, 7.951], [-4.969, 2.839, 7.91], [-2.382, 6.381, 7.919], [-1.451, 1.654, 8.03], [-6.094, 5.114, 8.042], [-5.25, 6.317, 8.07], [-6.653, 1.564, 8.165], [-7.206, 2.908, 8.146], [-0.1, 6.766, 8.236], [-1.143, 4.563, 8.387], [-3.699, 4.593, 8.399], [-3.916, 0.972, 8.48], [-3.985, 2.842, 9.666], [-3.505, 6.343, 9.607], [-0.01, 5.466, 9.787], [-1.146, 0.806, 11.178], [-5.06, 4.972, 11.692], [0.597, 2.795, 11.414], [-2.312, 5.008, 11.906], [-6.336, 0.358, 12.703], [-3.598, 0.446, 12.409], [0.342, 4.666, 13.27], [-4.862, 2.811, 13.263], [-1.348, 6.819, 13.707], [-1.847, 2.619, 13.256], [-4.024, 5.426, 14.334], [-1.388, 4.748, 15.475], [-4.833, 0.893, 15.26], [-3.381, 3.004, 15.758], [0.822, 6.192, 15.466], [-6.394, 3.259, 15.664], [-2.039, 0.372, 16.332], [-2.827, 4.868, 17.809], [0.703, 0.978, 17.351], [-1.176, 2.86, 17.372], [-4.777, 6.51, 17.502], [-0.02, 5.441, 18.24], [-4.088, 2.154, 18.439]]}}, {"contact_face": "(100)", "contact_strains_percent": [-1.2, -6.9], "area_angstrom2": 53.8, "formula": "C168O24Pt28Y16", "electron_barrier_eV": 3.9, "hole_barrier_eV": 1.4, "interface_energy_J_per_m2": 0.18, "rough_electron_barriers_at_the_semiconductors_upper_and_lower_faces_from_the_field_in_its_middle_eV": [3.72, 4.07], "k_mesh": [6, 4, 1], "largest_force_eV_per_angstrom": 0.322, "relaxation_settled": true, "thickest_mixed_layer_angstrom": 0.0, "contact_atoms": 44, "contact_atoms_over_3.6_angstrom_from_the_semiconductors": 38, "structure_from_the_learned_potential": {"lattice_angstrom": [[5.035, 0.0, 0.0], [0.0, 10.682, 0.0], [0.402, -1.169, 37.166]], "species": ["Pt", "Pt", "Y", "Pt", "Pt", "Pt", "Pt", "Pt", "Pt", "Y", "Y", "Y", "O", "O", "O", "O", "O", "O", "O", "O", "O", "O", "O", "O", "C", "C", "C", "C", "C", "C", "C", "C", "C", "C", "C", "C", "C", "C", "C", "C", "C", "C", "C", "C", "C", "C", "C", "C", "C", "C", "C", "C", "C", "C", "C", "C", "C", "C", "C", "C", "C", "C", "C", "C", "C", "C", "C", "C", "C", "C", "C", "C", "C", "C", "C", "C", "C", "C", "C", "C", "C", "C", "C", "C", "C", "C", "C", "C", "C", "C", "C", "C", "C", "C", "C", "C", "C", "C", "C", "C", "C", "C", "C", "C", "C", "C", "C", "C", "C", "C", "C", "C", "C", "C", "C", "C", "C", "C", "C", "C", "C", "C", "C", "C", "C", "C", "C", "C", "C", "C", "C", "C", "C", "C", "C", "C", "C", "C", "C", "C", "C", "C", "C", "C", "C", "C", "C", "C", "C", "C", "C", "C", "C", "C", "C", "C", "C", "C", "C", "C", "C", "C", "C", "C", "C", "C", "C", "C", "C", "C", "C", "C", "C", "C", "C", "C", "C", "C", "C", "C", "C", "C", "C", "C", "C", "C", "C", "C", "C", "C", "C", "C", "O", "O", "O", "O", "O", "O", "O", "O", "O", "O", "O", "O", "Y", "Y", "Pt", "Pt", "Pt", "Pt", "Y", "Y", "Pt", "Pt", "Pt", "Pt", "Y", "Y", "Pt", "Pt", "Pt", "Pt", "Y", "Y", "Pt", "Pt", "Pt", "Pt", "Y", "Y", "Pt", "Pt", "Pt", "Pt", "Y", "Y"], "cartesian_positions_angstrom": [[4.211, 6.697, -13.671], [4.145, 1.135, -13.65], [0.616, 9.294, -12.532], [1.401, 2.038, -12.45], [1.551, 5.991, -12.449], [2.904, -0.023, -11.631], [3.91, 2.751, -11.524], [3.18, 8.098, -11.675], [4.039, 5.401, -11.395], [1.555, 3.781, -9.972], [4.986, 0.761, -9.681], [1.099, 7.124, -9.65], [1.387, 5.229, -8.452], [3.675, 1.592, -8.378], [0.431, 2.985, -8.353], [1.176, 8.612, -8.28], [4.667, 10.194, -8.144], [4.834, 6.696, -8.153], [3.447, 8.29, -8.069], [2.706, 7.009, -8.027], [1.475, 0.961, -7.984], [3.738, 4.492, -7.97], [2.44, 10.575, -7.96], [2.611, 3.558, -7.919], [3.852, 1.856, -7.056], [0.162, 2.612, -7.032], [1.305, 5.44, -7.048], [1.155, 8.939, -6.971], [4.884, 9.736, -6.918], [4.997, 6.183, -6.956], [2.575, 6.255, -6.838], [1.405, 1.767, -6.829], [2.641, 2.706, -6.816], [3.61, 8.897, -6.811], [3.757, 5.302, -6.814], [2.388, 9.815, -6.787], [0.07, 3.573, -5.737], [1.308, 4.454, -5.725], [3.784, 0.898, -5.706], [1.212, 7.992, -5.697], [5.004, 0.019, -5.686], [5.0, 7.121, -5.685], [2.49, 7.128, -5.628], [3.721, 8.0, -5.622], [1.275, 0.897, -5.615], [2.561, 3.569, -5.611], [2.501, 0.024, -5.61], [3.812, 4.436, -5.62], [3.79, 1.794, -4.425], [0.021, 2.68, -4.432], [1.265, 5.352, -4.425], [1.24, 8.908, -4.417], [5.018, 9.798, -4.415], [-0.002, 6.235, -4.414], [2.514, 6.229, -4.394], [3.764, 8.903, -4.384], [2.528, 2.675, -4.383], [2.513, 9.796, -4.386], [1.26, 1.79, -4.381], [3.793, 5.338, -4.382], [0.0, 7.121, -3.147], [3.777, 4.451, -3.147], [0.0, 0.0, -3.147], [3.777, 8.011, -3.147], [0.0, 3.561, -3.147], [3.777, 0.89, -3.147], [2.518, 7.121, -3.147], [1.259, 4.451, -3.147], [2.518, 0.0, -3.147], [1.259, 8.011, -3.147], [2.518, 3.561, -3.147], [1.259, 0.89, -3.147], [1.259, 8.902, -1.888], [0.0, 6.231, -1.888], [1.259, 1.78, -1.888], [0.0, 9.792, -1.888], [1.259, 5.341, -1.888], [0.0, 2.67, -1.888], [3.777, 8.902, -1.888], [2.518, 6.231, -1.888], [3.777, 1.78, -1.888], [2.518, 9.792, -1.888], [3.777, 5.341, -1.888], [2.518, 2.67, -1.888], [2.518, 0.0, -0.629], [1.259, 8.011, -0.629], [2.518, 3.561, -0.629], [1.259, 0.89, -0.629], [2.518, 7.121, -0.629], [1.259, 4.451, -0.629], [0.0, 0.0, -0.629], [3.777, 8.011, -0.629], [0.0, 3.561, -0.629], [3.777, 0.89, -0.629], [0.0, 7.121, -0.629], [3.777, 4.451, -0.629], [3.777, 1.78, 0.629], [2.518, 9.792, 0.629], [3.777, 5.341, 0.629], [2.518, 2.67, 0.629], [3.777, 8.902, 0.629], [2.518, 6.231, 0.629], [1.259, 1.78, 0.629], [0.0, 9.792, 0.629], [1.259, 5.341, 0.629], [0.0, 2.67, 0.629], [1.259, 8.902, 0.629], [0.0, 6.231, 0.629], [0.0, 3.561, 1.888], [3.777, 0.89, 1.888], [0.0, 7.121, 1.888], [3.777, 4.451, 1.888], [0.0, 0.0, 1.888], [3.777, 8.011, 1.888], [2.518, 3.561, 1.888], [1.259, 0.89, 1.888], [2.518, 7.121, 1.888], [1.259, 4.451, 1.888], [2.518, 0.0, 1.888], [1.259, 8.011, 1.888], [1.259, 5.341, 3.147], [0.0, 2.67, 3.147], [1.259, 8.902, 3.147], [0.0, 6.231, 3.147], [1.259, 1.78, 3.147], [0.0, 9.792, 3.147], [3.777, 5.341, 3.147], [2.518, 2.67, 3.147], [3.777, 8.902, 3.147], [2.518, 6.231, 3.147], [3.777, 1.78, 3.147], [2.518, 9.792, 3.147], [5.035, 3.566, 4.397], [1.26, 0.889, 4.394], [2.519, -0.002, 4.399], [5.03, 0.004, 4.404], [1.254, 8.013, 4.402], [5.036, 7.117, 4.406], [3.771, 0.892, 4.408], [2.519, 3.567, 4.408], [3.778, 8.011, 4.412], [1.26, 4.456, 4.411], [3.778, 4.452, 4.407], [2.516, 7.123, 4.4], [1.256, 1.786, 5.644], [2.516, 9.782, 5.649], [5.032, 2.677, 5.644], [1.253, 8.902, 5.652], [5.025, 9.792, 5.663], [3.768, 1.795, 5.661], [2.517, 2.682, 5.669], [5.041, 6.233, 5.667], [3.778, 8.9, 5.678], [2.521, 6.233, 5.662], [1.261, 5.348, 5.674], [3.783, 5.349, 5.673], [1.246, 0.884, 6.877], [2.509, 10.682, 6.883], [1.261, 8.007, 6.905], [5.031, 3.567, 6.895], [3.755, 0.889, 6.914], [5.012, 0.005, 6.915], [2.535, 7.111, 6.918], [1.266, 4.458, 6.936], [0.009, 7.122, 6.92], [3.778, 8.002, 6.95], [3.789, 4.458, 6.954], [2.515, 3.58, 6.94], [1.222, 1.778, 8.107], [5.015, 2.646, 8.104], [2.485, 9.788, 8.127], [1.25, 8.918, 8.14], [2.572, 6.228, 8.176], [4.998, 9.793, 8.177], [3.719, 1.781, 8.195], [2.498, 2.647, 8.182], [0.05, 6.255, 8.188], [1.292, 5.376, 8.211], [3.777, 8.921, 8.233], [3.836, 5.358, 8.257], [2.358, -0.001, 9.317], [1.122, 0.887, 9.289], [0.07, 3.488, 9.313], [1.368, 8.037, 9.336], [2.596, 7.128, 9.385], [4.926, 0.039, 9.416], [1.288, 4.394, 9.385], [2.533, 3.576, 9.409], [3.623, 0.852, 9.469], [0.11, 7.154, 9.439], [3.862, 4.333, 9.554], [3.856, 7.996, 9.536], [0.101, 2.619, 10.43], [2.527, 6.394, 10.472], [1.092, 1.593, 10.482], [2.247, 9.934, 10.512], [1.477, 8.703, 10.561], [0.252, 6.444, 10.546], [5.007, 10.228, 10.638], [3.404, 1.276, 10.819], [4.005, 4.564, 10.931], [2.217, 3.308, 10.799], [1.412, 4.554, 10.83], [3.843, 8.291, 10.94], [3.838, 6.398, 12.059], [3.74, 10.097, 12.165], [1.214, 1.502, 13.727], [1.294, 4.136, 13.786], [1.306, 6.876, 13.955], [1.164, 9.411, 13.939], [3.879, 2.865, 12.35], [3.679, 8.144, 14.983], [4.638, 0.215, 15.518], [4.743, 5.463, 15.599], [2.231, 5.488, 16.029], [2.131, 0.119, 15.996], [1.021, 2.804, 16.244], [1.159, 8.137, 16.902], [3.641, 1.483, 17.804], [3.736, 6.794, 17.82], [3.671, 9.495, 17.768], [3.654, 4.12, 17.85], [1.144, 0.27, 18.695], [1.157, 5.34, 18.713], [0.129, 8.237, 19.61], [0.113, 2.785, 19.642], [2.634, 8.094, 19.918], [2.622, 2.739, 20.054], [3.677, 0.194, 20.831], [3.668, 5.318, 20.809], [1.202, 9.456, 21.815], [1.147, 4.106, 21.848], [1.149, 6.75, 21.721], [1.109, 1.427, 21.882], [3.614, 8.073, 22.62], [3.566, 2.81, 23.27]]}, "structure_relaxed_in_r2scan": {"lattice_angstrom": [[5.035, 0.0, 0.0], [0.0, 10.682, 0.0], [0.42, -1.197, 37.273]], "species": ["Pt", "Pt", "Y", "Pt", "Pt", "Pt", "Pt", "Pt", "Pt", "Y", "Y", "Y", "O", "O", "O", "O", "O", "O", "O", "O", "O", "O", "O", "O", "C", "C", "C", "C", "C", "C", "C", "C", "C", "C", "C", "C", "C", "C", "C", "C", "C", "C", "C", "C", "C", "C", "C", "C", "C", "C", "C", "C", "C", "C", "C", "C", "C", "C", "C", "C", "C", "C", "C", "C", "C", "C", "C", "C", "C", "C", "C", "C", "C", "C", "C", "C", "C", "C", "C", "C", "C", "C", "C", "C", "C", "C", "C", "C", "C", "C", "C", "C", "C", "C", "C", "C", "C", "C", "C", "C", "C", "C", "C", "C", "C", "C", "C", "C", "C", "C", "C", "C", "C", "C", "C", "C", "C", "C", "C", "C", "C", "C", "C", "C", "C", "C", "C", "C", "C", "C", "C", "C", "C", "C", "C", "C", "C", "C", "C", "C", "C", "C", "C", "C", "C", "C", "C", "C", "C", "C", "C", "C", "C", "C", "C", "C", "C", "C", "C", "C", "C", "C", "C", "C", "C", "C", "C", "C", "C", "C", "C", "C", "C", "C", "C", "C", "C", "C", "C", "C", "C", "C", "C", "C", "C", "C", "C", "C", "C", "C", "C", "C", "O", "O", "O", "O", "O", "O", "O", "O", "O", "O", "O", "O", "Y", "Y", "Pt", "Pt", "Pt", "Pt", "Y", "Y", "Pt", "Pt", "Pt", "Pt", "Y", "Y", "Pt", "Pt", "Pt", "Pt", "Y", "Y", "Pt", "Pt", "Pt", "Pt", "Y", "Y", "Pt", "Pt", "Pt", "Pt", "Y", "Y"], "cartesian_positions_angstrom": [[4.234, 6.667, -13.722], [4.123, 1.132, -13.719], [0.65, 9.331, -12.565], [1.435, 1.992, -12.524], [1.582, 6.015, -12.444], [2.96, -0.01, -11.66], [3.955, 2.717, -11.594], [3.241, 8.087, -11.725], [4.074, 5.392, -11.448], [1.61, 3.769, -9.949], [4.988, 0.794, -9.65], [1.102, 7.139, -9.626], [1.386, 5.226, -8.461], [3.653, 1.615, -8.382], [0.43, 2.971, -8.383], [1.184, 8.622, -8.277], [4.663, 10.202, -8.165], [4.852, 6.695, -8.159], [3.46, 8.287, -8.066], [2.708, 7.018, -8.019], [1.459, 0.95, -7.966], [3.748, 4.493, -7.954], [2.442, 10.569, -7.965], [2.608, 3.571, -7.901], [3.846, 1.866, -7.056], [0.161, 2.618, -7.046], [1.307, 5.436, -7.042], [1.148, 8.943, -6.971], [4.878, 9.744, -6.929], [5.001, 6.178, -6.961], [2.57, 6.256, -6.84], [1.396, 1.774, -6.829], [2.636, 2.71, -6.809], [3.61, 8.907, -6.812], [3.754, 5.304, -6.808], [2.383, 9.819, -6.793], [0.066, 3.562, -5.733], [1.301, 4.443, -5.735], [3.781, 0.89, -5.721], [1.208, 7.987, -5.706], [5.0, 0.012, -5.688], [4.999, 7.113, -5.684], [2.489, 7.122, -5.62], [3.72, 7.996, -5.629], [1.272, 0.894, -5.618], [2.559, 3.568, -5.604], [2.498, 0.016, -5.607], [3.814, 4.429, -5.619], [3.788, 1.785, -4.436], [0.02, 2.671, -4.428], [1.263, 5.342, -4.434], [1.24, 8.9, -4.422], [5.019, 9.793, -4.413], [-0.001, 6.229, -4.412], [2.513, 6.218, -4.389], [3.76, 8.903, -4.39], [2.528, 2.67, -4.381], [2.509, 9.792, -4.385], [1.26, 1.784, -4.386], [3.795, 5.333, -4.389], [0.0, 7.121, -3.147], [3.777, 4.451, -3.147], [0.0, 0.0, -3.147], [3.777, 8.011, -3.147], [0.0, 3.561, -3.147], [3.777, 0.89, -3.147], [2.518, 7.121, -3.147], [1.259, 4.451, -3.147], [2.518, 0.0, -3.147], [1.259, 8.011, -3.147], [2.518, 3.561, -3.147], [1.259, 0.89, -3.147], [1.259, 8.902, -1.888], [0.0, 6.231, -1.888], [1.259, 1.78, -1.888], [0.0, 9.792, -1.888], [1.259, 5.341, -1.888], [0.0, 2.67, -1.888], [3.777, 8.902, -1.888], [2.518, 6.231, -1.888], [3.777, 1.78, -1.888], [2.518, 9.792, -1.888], [3.777, 5.341, -1.888], [2.518, 2.67, -1.888], [2.518, 0.0, -0.629], [1.259, 8.011, -0.629], [2.518, 3.561, -0.629], [1.259, 0.89, -0.629], [2.518, 7.121, -0.629], [1.259, 4.451, -0.629], [0.0, 0.0, -0.629], [3.777, 8.011, -0.629], [0.0, 3.561, -0.629], [3.777, 0.89, -0.629], [0.0, 7.121, -0.629], [3.777, 4.451, -0.629], [3.777, 1.78, 0.629], [2.518, 9.792, 0.629], [3.777, 5.341, 0.629], [2.518, 2.67, 0.629], [3.777, 8.902, 0.629], [2.518, 6.231, 0.629], [1.259, 1.78, 0.629], [0.0, 9.792, 0.629], [1.259, 5.341, 0.629], [0.0, 2.67, 0.629], [1.259, 8.902, 0.629], [0.0, 6.231, 0.629], [0.0, 3.561, 1.888], [3.777, 0.89, 1.888], [0.0, 7.121, 1.888], [3.777, 4.451, 1.888], [0.0, 0.0, 1.888], [3.777, 8.011, 1.888], [2.518, 3.561, 1.888], [1.259, 0.89, 1.888], [2.518, 7.121, 1.888], [1.259, 4.451, 1.888], [2.518, 0.0, 1.888], [1.259, 8.011, 1.888], [1.259, 5.341, 3.147], [0.0, 2.67, 3.147], [1.259, 8.902, 3.147], [0.0, 6.231, 3.147], [1.259, 1.78, 3.147], [0.0, 9.792, 3.147], [3.777, 5.341, 3.147], [2.518, 2.67, 3.147], [3.777, 8.902, 3.147], [2.518, 6.231, 3.147], [3.777, 1.78, 3.147], [2.518, 9.792, 3.147], [5.033, 3.565, 4.398], [1.26, 0.889, 4.399], [2.518, -0.002, 4.398], [5.031, 0.004, 4.401], [1.257, 8.009, 4.402], [5.035, 7.117, 4.407], [3.771, 0.892, 4.408], [2.519, 3.566, 4.407], [3.775, 8.008, 4.409], [1.259, 4.451, 4.409], [3.777, 4.453, 4.411], [2.518, 7.116, 4.405], [1.251, 1.785, 5.648], [2.513, 9.784, 5.648], [5.03, 2.677, 5.646], [1.253, 8.897, 5.656], [5.025, 9.791, 5.658], [3.77, 1.789, 5.668], [2.515, 2.675, 5.667], [5.04, 6.23, 5.669], [3.775, 8.901, 5.67], [2.522, 6.227, 5.665], [1.262, 5.342, 5.672], [3.782, 5.344, 5.682], [1.246, 0.883, 6.882], [2.505, 10.676, 6.891], [1.257, 8.007, 6.911], [5.03, 3.558, 6.901], [3.752, 0.879, 6.92], [5.014, -0.0, 6.916], [2.534, 7.114, 6.913], [1.264, 4.452, 6.94], [0.007, 7.12, 6.923], [3.777, 8.008, 6.945], [3.789, 4.444, 6.955], [2.514, 3.569, 6.94], [1.225, 1.777, 8.113], [5.015, 2.643, 8.11], [2.482, 9.791, 8.135], [1.251, 8.92, 8.143], [2.569, 6.226, 8.17], [4.995, 9.791, 8.182], [3.721, 1.776, 8.198], [2.503, 2.647, 8.192], [0.046, 6.248, 8.185], [1.289, 5.376, 8.21], [3.774, 8.921, 8.231], [3.832, 5.354, 8.248], [2.354, -0.004, 9.336], [1.116, 0.889, 9.303], [0.068, 3.494, 9.318], [1.37, 8.038, 9.34], [2.592, 7.122, 9.374], [4.916, 0.037, 9.419], [1.288, 4.401, 9.39], [2.535, 3.588, 9.409], [3.611, 0.848, 9.483], [0.11, 7.154, 9.42], [3.864, 4.348, 9.553], [3.852, 7.99, 9.521], [0.081, 2.626, 10.428], [2.537, 6.389, 10.464], [1.088, 1.591, 10.496], [2.244, 9.92, 10.523], [1.466, 8.688, 10.569], [0.244, 6.43, 10.522], [4.997, 10.232, 10.643], [3.411, 1.254, 10.847], [3.998, 4.574, 10.946], [2.221, 3.298, 10.795], [1.426, 4.546, 10.852], [3.851, 8.286, 10.908], [3.849, 6.44, 12.04], [3.743, 10.076, 12.166], [1.166, 1.458, 13.763], [1.262, 4.087, 13.845], [1.333, 6.83, 13.984], [1.144, 9.382, 13.966], [3.836, 2.884, 12.319], [3.702, 8.111, 15.018], [4.665, 0.159, 15.589], [4.745, 5.455, 15.637], [2.232, 5.46, 16.076], [2.158, 0.111, 16.005], [1.008, 2.778, 16.305], [1.181, 8.118, 16.92], [3.656, 1.444, 17.863], [3.779, 6.748, 17.869], [3.667, 9.466, 17.781], [3.656, 4.096, 17.914], [1.166, 0.231, 18.734], [1.177, 5.336, 18.775], [0.171, 8.27, 19.629], [0.172, 2.757, 19.641], [2.677, 8.046, 19.986], [2.678, 2.69, 20.131], [3.685, 0.149, 20.876], [3.67, 5.293, 20.867], [1.236, 9.446, 21.871], [1.159, 4.102, 21.85], [1.147, 6.737, 21.779], [1.092, 1.409, 21.926], [3.649, 8.034, 22.699], [3.503, 2.784, 23.351]]}}], "notes_on_the_results": {"notes": ["the relaxation of cell 1 stopped before it had settled, so those values aren't a fully relaxed interface's", "the search could add or remove atoms at the chemical potentials given, as if from a reservoir, and the interface energy includes what that gained; had the two crystals been their only source, with pure elements left over, the same cells would give 0.57 J/m², or less if those elements reacted in turn"]}, "run_times": ["structure search with the learned potential PET-MAD, 3 runs (163 to 236 atoms): 1,035 to 1,875 s each on 16 vCPUs (AMD EPYC).", "r²SCAN relaxation in our DFT code, 2 runs (218 to 236 atoms): 768 to 1,840 s each on 16 vCPUs (Intel Xeon).", "r²SCAN single point in our DFT code, 2 runs (218 to 236 atoms): 1,197 to 1,949 s each on 16 vCPUs (Intel Xeon)."]}